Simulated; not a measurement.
{"formula": "Pd5Pt5Al2", "space_group": "C2/m", "property": "relaxed structure and formation energy", "method": {"name": "r²SCAN", "program": "our DFT code", "known_error": "On alloys and other crystals with few anions or none in our tests, it missed measured formation enthalpies by 0.05 eV per atom and volumes by 1.5% on average. Its competing phases and elements may have used any of our builds. Put on one zero, their energies agreed within 0.13 meV per atom in nine of ten, but about one magnetic run in fifty ended in another state."}, "notes": ["A learned potential took the relaxation's first steps, and DFT finished it. No distortion of lower symmetry was looked for, except any that an order of spins or orbitals brings, so the crystal may be unstable against one.", "The values with spin–orbit coupling rest on a further run, with no atom moved. All the others leave it out. In our tests on six compounds, our DFT code and VASP differed by 0.01 eV per atom on average in the coupling's effect on the formation energy.", "The hull is built from a list of measured and predicted phases of these elements, in the same method. Most of those were relaxed by a learned potential and then loosely by DFT, which in a few left the potential's cell as it was.", "In our tests the cohesive energies of 22 transition metals missed by 0.4 eV per atom on average, and a compound carries its elements' errors in proportion.", "The states at the Fermi level are averaged over about 0.1 eV.", "A label such as Pd1 counts that element's sites, in the structure's order.", "The formation energy is relative to fcc Pd (ferromagnetic in r²SCAN, unlike the real metal; the moments lower that metal by about 10 meV per Pd atom), fcc Pt and fcc Al.", "Our list of phases has no other structure of this formula, so none was compared."], "structure": {"cell": {"a": 11.896, "b": 3.914, "c": 8.596, "beta": 117.62}, "sites": [["Pd", "2a", 0, 0, 0], ["Pd", "4i", 0.0816, 0, 0.7467], ["Pd", "4i", 0.2521, 0, 0.2624], ["Pt", "2d", 0, 0.5, 0.5], ["Pt", "4i", 0.3348, 0, 0.0005], ["Pt", "4i", 0.4003, 0, 0.7245], ["Al", "4i", 0.1566, 0, 0.4997]], "relaxed_in": "r²SCAN", "before_relaxation": {"source": "a calculated one from the Alexandria database", "space_group": "C2/m", "cell": {"a": 11.993, "b": 3.955, "c": 8.653, "beta": 117.61}, "sites": [["Pd", "2a", 0, 0, 0], ["Pd", "4i", 0.0816, 0, 0.7468], ["Pd", "4i", 0.252, 0, 0.2632], ["Pt", "2d", 0, 0.5, 0.5], ["Pt", "4i", 0.3345, 0, 0.0004], ["Pt", "4i", 0.4006, 0, 0.7246], ["Al", "4i", 0.1561, 0, 0.4996]]}}, "values": {"formation_energy_eV_per_atom": -0.465, "energy_above_hull_meV_per_atom": 27, "cohesive_energy_eV_per_atom": 5.14, "band_gap_eV": 0.0, "states_at_fermi_level_per_eV_per_atom": 0.7, "unenhanced_sommerfeld_coefficient_mJ_per_K2_per_mol_of_atoms": 1.66, "density_g_per_cm3": 14.62, "volume_Å3_per_atom": 14.77, "magnetic_order": "none", "formation_energy_with_spin_orbit_eV_per_atom": -0.452, "band_gap_with_spin_orbit_eV": 0.0, "states_at_fermi_level_with_spin_orbit_per_eV_per_atom": 0.72, "dimensions_of_bonding": 3, "is_polar": false, "nearest_neighbours_Å": {"Pt–Al": 2.61, "Pd–Al": 2.64, "Pt–Pt": 2.69, "Pd–Pt": 2.7, "Pd–Pd": 2.76}, "neighbours": {"Pd1": "4 Pd (2 at 2.76 and 2 at 2.79 Å) and 8 Pt (4 at 2.78 and 4 at 2.87 Å) [cuboctahedron]", "Pd2": "2 Al at 2.64 and 2.66 Å, 7 Pt at 2.71 to 2.85 Å and 3 Pd (1 at 2.76 and 2 at 2.81 Å) [cuboctahedron]", "Pd3": "3 Al (2 at 2.67 and 1 at 2.76 Å), 6 Pt at 2.70 to 2.84 Å and 3 Pd (1 at 2.79 and 2 at 2.81 Å) [cuboctahedron]", "Pt1": "2 Pt at 2.69 Å, 6 Pd (2 at 2.70 and 4 at 2.71 Å) and 4 Al at 2.70 Å [cuboctahedron]", "Pt2": "8 Pd at 2.75 to 2.84 Å and 4 Pt (2 at 2.81, 1 at 2.82 and 1 at 2.93 Å) [cuboctahedron]", "Pt3": "3 Al (2 at 2.61 and 1 at 2.64 Å), 3 Pt (1 at 2.69, 1 at 2.82 and 1 at 2.93 Å) and 6 Pd (2 at 2.71, 2 at 2.85 and 2 at 2.87 Å) [cuboctahedron]", "Al": "5 Pt (2 at 2.61, 1 at 2.64 and 2 at 2.70 Å), 5 Pd at 2.64 to 2.76 Å and 2 Al at 2.96 Å [cuboctahedron]"}, "lowest_mixture_of_other_formulas": [{"formula": "Pd2Pt5Al", "space_group": "I4/mmm", "share_of_atoms": 0.417, "formation_energy_eV_per_atom": -0.395, "structure_is_by_analogy": true}, {"formula": "Pd5Al", "space_group": "Pnma", "share_of_atoms": 0.375, "formation_energy_eV_per_atom": -0.463, "structure_is_from": "the Materials Project"}, {"formula": "Pt3Al", "space_group": "P4/mbm", "share_of_atoms": 0.208, "formation_energy_eV_per_atom": -0.736, "structure_is_from": "the Materials Project"}], "energy_above_that_mixture_meV_per_atom": 27}, "notes_on_the_results": {"notes": ["The relaxed crystal is itself among the listed phases, one from Alexandria.", "No lower state came from starting with parallel or opposed spins."]}, "run_times": {"relaxation_and_ground_state": ["The learned potential PET-MAD, first guess at the structure, which DFT may not use (12 atoms): 15 s on 4 vCPUs (AMD EPYC).", "Our DFT code, r²SCAN single point, 4 runs (12 atoms): from 15 s (200 k-points, light settings) to 21 s (240 k-points, light settings) on 4 vCPUs (AMD EPYC), summing to 74 s.", "Our DFT code, r²SCAN single point, 9 runs: from 10 s (12 atoms, 200 k-points, spin-polarised, light settings) to 34 s (24 atoms, 120 k-points, spin-polarised, light settings) on 16 vCPUs (AMD EPYC), summing to 2.5 min.", "Our DFT code, r²SCAN relaxation, 2 runs (12 atoms, 5 steps): 13 s (240 k-points) and 19 s (525 k-points) on 16 vCPUs (AMD EPYC).", "Our DFT code, r²SCAN single point with band energies (12 atoms, 240 k-points, bands at 314 k-points): 24 s on 16 vCPUs (AMD EPYC).", "Our DFT code, r²SCAN single point with density of states (12 atoms, 108 k-points, 864-point k-mesh for the density of states): 10 s on 16 vCPUs (AMD EPYC).", "Our DFT code, r²SCAN+SOC single point with density of states (12 atoms, 108 k-points, 864-point k-mesh for the density of states): 46 s on 16 vCPUs (AMD EPYC).", "Together these used 76 vCPU-minutes."]}}